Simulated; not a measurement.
{"formula": "PbS", "space_group": "Pnma", "property": "electric field gradients and quadrupole couplings", "method": {"name": "r²SCAN+rVV10", "program": "dft", "known_error": "In our tests on 74 crystals, 83 quadrupole couplings of various elements lay typically 10% from the measured ones, and within 25% four times in five, though small ones can be far off."}, "notes": ["The gradients are for atoms at rest. Vzz is the tensor's principal value of largest size. A coupling is the size of eQVzz/h, for the isotope's tabulated quadrupole moment Q (Stone, IAEA, INDC(NDS)-0833, 2021).", "Spin–orbit coupling is left out, which can move the gradients at and beside Pb. In our tests it moved some heavy elements' by next to nothing, and Bi's in Bi₂Se₃ by over half.", "We haven't compared a gradient at Pb with measurement, so the known error doesn't cover it.", "The remaining notes are on the crystal's structure and ground state.", "Without spin–orbit coupling, the gap in r²SCAN+rVV10 of a compound of Pb, Bi or Po can be far wider than the real one, as it is in PbTe and Bi₂Te₃.", "With spin–orbit coupling a gap in r²SCAN+rVV10 is usually too narrow, so it needn't be nearer the real one than the gap without."], "caution": "The crystal's structure or ground state is in some doubt; see the notes after the results.", "structure": {"cell": {"a": 11.773, "b": 4.202, "c": 4.236}, "sites": [["Pb", "4c", 0.1253, 0.25, 0.1369], ["S", "4c", 0.3566, 0.25, 0.0792]], "relaxed_in": "r²SCAN+rVV10", "starting_structure": "a calculated one from the Materials Project"}, "values": {"sites": {"Pb": {"Vzz_1e21_V_per_m2": -13.6, "asymmetry": 0.22}, "S": {"Vzz_1e21_V_per_m2": -1.44, "asymmetry": 0.06, "Vzz_axis": "at 50° to its shortest bond (to Pb)", "isotope": "33S", "quadrupole_coupling_size_MHz": 2.42, "highest_NQR_line_MHz": 1.21}}}, "ground_state": {"method": "r²SCAN+rVV10", "program": "dft", "energy_above_hull_meV_per_atom": 14, "magnetic_order": "none"}, "notes_on_the_results": {"notes": ["By Löwdin's projections, S's p orbital along the axis of Vzz holds 1.59 electrons, and the two across it 1.55 each on average. These counts move charge from anions to cations, so they compare only between sites with like neighbours, and to about 0.03 electron. So small an imbalance says little about the gradient.", "The remaining notes are on the crystal's structure and ground state.", "Started from a learned potential's guess instead, DFT relaxes the crystal into another form, with space group Fm-3m and 26.22 Å³ per atom, which is 14 meV per atom lower.", "The crystal lies 14 meV per atom above another structure of this formula, a measured one (COD 9013402) in space group Fm-3m."]}, "run_times": {"this_property": ["r²SCAN+rVV10 single point with electric field gradients (8 atoms, 196 k-points): 6 s on 4 vCPUs (AMD EPYC).", "r²SCAN+rVV10 single point (8 atoms, 196 k-points): 14 s on 4 vCPUs (AMD EPYC).", "Together these used 80 vCPU-seconds."]}}